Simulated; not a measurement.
{"formula": "C9H4N3OSTl", "space_group": "P2_1/c", "property": "effective masses", "method": {"name": "r²SCAN+rVV10 without spin–orbit coupling or phonons, as the bare bands' conductivity masses, averaged over each edge's carriers at 300 K", "program": "The DFT code and BoltzTraP2 26.3.1"}, "notes": ["A carrier's mass is the harmonic mean over directions.", "The distance to the next band is the least at one k-point, among the states within 0.1 eV of the edge.", "A density-of-states mass gives the effective density of states at 300 K, and can lie under the conductivity mass where a band isn't parabolic.", "Values are capped at 50 mₑ. A heavier mass is only rough, and the interpolation's noise can make it far too light.", "Coordinates of k are in the reciprocal axes of the conventional cell.", "The remaining notes are on the crystal's structure and ground state.", "The gap in r²SCAN+rVV10 is typically 20 to 30% too narrow, by our tests."], "caution": "Some of these results are doubtful; see the notes after them.", "values": {"electron_mass_mₑ": 5.1, "electron_masses_by_direction_mₑ": {"along b": 2.4, "at 3° from the normal to the ab plane": 6.9, "at 3° from a": 45}, "electron_density_of_states_mass_mₑ": 4.2, "effective_density_of_conduction_states_at_300_K_per_cm3": 2.1e+20, "conduction_bottom_at": "zone-boundary point k = (0.5, 0, 0)", "distance_to_the_next_conduction_band_eV": 0.0, "hole_mass_mₑ": 17, "hole_masses_by_direction_mₑ": {"normal to the ab plane": 11, "along b": 13, "along a": "over 50"}, "hole_density_of_states_mass_mₑ": 11, "effective_density_of_valence_states_at_300_K_per_cm3": 8.7e+20, "valence_top_at": "near k = (0.5, 0.11, 0)", "distance_to_the_next_valence_band_eV": 0.0}, "structure": {"cell": {"a": 14.817, "b": 4.201, "c": 15.276, "beta": 88.3}, "sites": [["Tl", "4e", 0.0962, 0.1925, 0.0961], ["C", "4e", 0.0891, 0.0544, 0.3288], ["C", "4e", 0.1546, 0.6732, 0.8518], ["C", "4e", 0.2224, 0.7155, 0.2899], ["C", "4e", 0.2932, 0.61, 0.164], ["C", "4e", 0.3105, 0.6033, 0.0736], ["C", "4e", 0.3505, 0.0586, 0.7199], ["C", "4e", 0.384, 0.0686, 0.5412], ["C", "4e", 0.4243, 0.2307, 0.6873], ["C", "4e", 0.4406, 0.233, 0.5974], ["O", "4e", 0.083, 0.7275, 0.9817], ["N", "4e", 0.0325, 0.2408, 0.3196], ["N", "4e", 0.1498, 0.6926, 0.4302], ["N", "4e", 0.2219, 0.736, 0.7057], ["H", "4e", 0.2673, 0.7336, 0.03], ["H", "4e", 0.3979, 0.0754, 0.4712], ["H", "4e", 0.4671, 0.1376, 0.2308], ["H", "4e", 0.4974, 0.1327, 0.0706], ["S", "4e", 0.3118, 0.0176, 0.8275]], "relaxed_in": "r²SCAN+rVV10", "starting_structure": "a measured one from the Crystallography Open Database"}, "ground_state": {"method": "r²SCAN+rVV10", "program": "dft", "energy_above_hull_meV_per_atom": 364, "magnetic_order": "none"}, "notes_on_the_results": {"notes": ["The valence band comes within 0.02 eV of its top at the zone-boundary point k = (0.5, 0, 0) too.", "Holes, whose edge lies at a point near k = (0.5, 0.11, 0): 10.8 mₑ normal to the ab plane, 13.2 along b and 180 along a, with a harmonic mean of 17.2. Their band comes within 0.02 eV of that edge at the zone-boundary point k = (0.5, 0, 0), where the gap counts as direct. Their density-of-states mass, with all bands and valleys, is 10.6 mₑ. At the edge's own wavevector, the next band lies 0.06 eV lower. Among the states within 0.1 eV of the edge, that vertical distance falls to zero.", "HSE06 puts the valence top at zone-boundary point k = (0, 0.5, 0.5), so the holes' masses may differ from these."], "on_the_method": {"known_error": "We have no test on bands as narrow as its electrons' and holes', whose masses depend strongly on the functional, and whose real carriers often hop as small polarons."}}, "run_times": {"this_property": ["r²SCAN+rVV10 single point with band energies, 6 runs (76 atoms, 12 k-points): from 11 s (bands at 1 k-point) to 3.0 min (bands at 320 k-points) on 16 vCPUs (AMD EPYC), summing to 6.5 min.", "BoltzTraP2, band interpolation and Boltzmann transport (76 atoms, 12 bands, 115 irreducible k-points): 3 s on 4 vCPUs (AMD EPYC).", "Together these used 1.7 vCPU-hours."]}}